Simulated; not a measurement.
{"material": "GaN with B on 16.7% of the cation sites, stress-free", "series": ["GaN with 8 X on cation sites, in a cell of 48 formula units, stress-free: the element X changes", "Wurtzites with 8 B on cation sites, in a cell of 48 formula units, stress-free: the host changes", "GaN with n B on cation sites, in a cell of 48 formula units, stress-free: the number n changes"], "method": "Plane-wave PAW DFT in our DFT code, with static nuclei, in a neutral periodic cell of 48 formula units, Ga40B8N48. Structures were searched with the learned potential PET-MAD, which also proposed the steps, and relaxed on r²SCAN+rVV10's forces at the k-point (¼, ¼, ¼). Values in r²SCAN, PBEsol and LDA are each relaxed again in that functional, on its own lattice, and HSE06's are single points on the r²SCAN+rVV10 structures. Energies, gaps and charges are taken on four k-points that include Γ, after a search for lower electronic states, which also tries spin in the main method, and in the others if the gap is narrow. A gap is between the last filled and the first empty level there, a defect's included. The smooth cutoff is centred at 570 eV, or 510 eV in HSE06. The cell's size and c/a are free, and it keeps its hexagonal shape. The cations are in one fixed quasi-random arrangement. Coordinations are Hoppe's effective ones, with their weighted bond lengths. The dopants' and vacancies' sites aren't searched again in the reversed state, so it can differ in energy. Uniform reversal is a climbing elastic band on which the columns of atoms along c are held in step. The atoms are otherwise free. A barrier is its top over the starting state. That top wasn't tested for a second unstable direction, so a lower way may lie beside it. The polarisation is half the charge that a reversal moves along c, by Berry phases. Those phases, and the images' and the reversed state's energies, are at (¼, ¼, ¼). The steepest slope is the field along c at which the band's own path would run downhill throughout. Nothing is relaxed in a field, so it only estimates the intrinsic coercive field. Real films switch by nuclei and moving walls, at lower fields. The free path holds no atoms, and its barrier depends on the cell's size. It was searched with PET-MAD, on which its way between the saddles rests. The other methods have only the saddle that is highest in the main one.", "known_errors": ["The checks against measurements give mean differences, for r²SCAN+rVV10 unless another method is named. Our marks were set beforehand. A value's is in brackets, and changes between compositions or stresses have to be within 50% of their size, with 80% going the right way.", "The polarisation, against the remanent one of AlScN, AlBN, AlYN, AlGdN, GaScN and ZnMgO films: 7% off on 15 values (mark 10%); the changes are 37% off; 6 of 6 go the right way. This met our marks.", "The steepest slope of a uniform reversal's energy against its polarisation, in stress-free cells, against alloy films' coercive fields: 4.0 times as large on 9 values (mark 50%). This missed our marks. In clamped AlScN it's 6 times. Films switch by nuclei and moving walls.", "That slope's relative changes, against those of coercive fields: the changes are 39% off; 12 of 14 go the right way. This met our marks.", "Barriers have no measured values. Other dopants weren't checked, nor the effects of vacancies.", "VASP's r²SCAN+rVV10 differs by 1% on 6 barriers (of 228 meV per formula unit on average).", "In undoped crystals, on 24 barriers (of 409 meV per formula unit on average), the differences from the RPA are 3% for r²SCAN+rVV10, 4% for r²SCAN, 8% for PBEsol, 4% for LDA and 2% for HSE06.", "The free path is searched twice, the second time harder, and the lower sound one is kept. ", "Our DFT code warns that the Berry phases' mesh is coarse, but 2×2×4 k-points changed 7 polarisations by 0.2% at most.", "Another quasi-random arrangement of the dopants changed 12 uniform barriers by 4% on average, and 19 meV per formula unit at most."], "starting_state": {"r²SCAN+rVV10": {"a_A": 3.07, "c_A": 5.04, "c_over_a": 1.641, "mean_u": 0.3784, "least_and_most_buckling_of_a_column_A": [0.28, 0.86], "volume_per_cation_site_A3": 20.57, "by_element": {"Ga": {"coordination": 4.0, "bond_A": 1.934, "bader_charge_e": 1.66}, "B": {"coordination": 3.8, "bond_A": 1.625, "bader_charge_e": 2.21}, "N": {"coordination": 3.4, "bond_A": 1.828, "bader_charge_e": -1.75}}}, "gap_eV": {"r²SCAN+rVV10": 2.68, "HSE06": 3.56}}, "uniform_reversal": {"by the layered hexagonal structure": {"motion": "Each buckled layer flattens, and buckles the other way.", "barrier_meV_per_formula_unit": {"r²SCAN+rVV10": 397.6, "r²SCAN": 384.8, "PBEsol": 391.6, "LDA": 415.8, "HSE06": 387.2}, "polarisation_uC_per_cm2": {"r²SCAN+rVV10": 142.1, "r²SCAN": 141.3, "PBEsol": 142.1, "LDA": 145.6}, "steepest_slope_as_a_field_there_and_back_MV_per_cm": {"r²SCAN+rVV10": [36.7, 35.3], "r²SCAN": [35.8, 34.4], "PBEsol": [36.3, 35.4], "LDA": [39.1, 38.1]}, "reversed_state's_energy_meV_per_formula_unit": {"r²SCAN+rVV10": 4.0, "r²SCAN": 4.7, "PBEsol": 3.1, "LDA": 2.5}, "r²SCAN+rVV10": {"anions'_mean_travel_against_the_cations_A": 1.232, "effective_charge_of_an_anion_over_that_travel_e": -2.96, "images": {"charge_switched_uC_per_cm2": [0.0, 4.0, 15.0, 32.9, 59.9, 96.2, 142.6, 182.8, 218.4, 247.3, 268.1, 280.0, 284.2], "energy_meV_per_formula_unit": [0.0, 8.8, 50.9, 134.6, 251.1, 357.6, 398.6, 366.8, 270.4, 153.5, 59.0, 13.3, 4.0], "largest_force_left_eV_per_A": 0.06}}, "top": {"r²SCAN+rVV10": {"a_A": 3.122, "c_A": 5.152, "c_over_a": 1.65, "mean_u": 0.5009, "least_and_most_buckling_of_a_column_A": [-0.16, 0.01], "volume_per_cation_site_A3": 21.74, "by_element": {"Ga": {"coordination": 3.3, "bond_A": 1.897, "bader_charge_e": 1.68}, "B": {"coordination": 2.9, "bond_A": 1.501, "bader_charge_e": 2.26}, "N": {"coordination": 2.5, "bond_A": 1.735, "bader_charge_e": -1.78}}}, "gap_eV": {"r²SCAN+rVV10": 1.98, "HSE06": 2.85}}}}, "lowest_free_path_found": {"search": "PET-MAD relaxed 10 paths, towards 1 reversed state. The one that was kept, by its r²SCAN+rVV10 top, began as the route by the layered hexagonal structure, taken by single columns. It has 30 high summits in PET-MAD, of which r²SCAN+rVV10 refined 1.", "barrier_meV_per_formula_unit": {"r²SCAN+rVV10": 112.1, "r²SCAN": 105.7, "PBEsol": 107.8, "LDA": 116.2, "HSE06": 102.8}, "r²SCAN+rVV10": {"barrier_eV_per_cell": 5.38, "barrier_over_the_lowest_uniform_one": 0.28, "columns_at_the_top": {"under a fifth of the way": 8, "on their way": 0, "over four fifths of the way": 16}}, "top": {"r²SCAN+rVV10": {"a_A": 3.078, "c_A": 5.148, "c_over_a": 1.672, "mean_u": 0.5459, "least_and_most_buckling_of_a_column_A": [-0.82, 0.79], "volume_per_cation_site_A3": 21.12, "by_element": {"Ga": {"coordination": 3.9, "bond_A": 1.933, "bader_charge_e": 1.66}, "B": {"coordination": 3.7, "bond_A": 1.613, "bader_charge_e": 2.22}, "N": {"coordination": 3.3, "bond_A": 1.823, "bader_charge_e": -1.76}}}, "gap_eV": {"r²SCAN+rVV10": 2.45, "HSE06": 3.33}}}, "changes": {"from": "GaN, stress-free", "the barrier to uniform reversal by the layered hexagonal structure, in meV per formula unit": {"r²SCAN+rVV10": -92.6, "r²SCAN": -110.6, "PBEsol": -76.5, "LDA": -71.2, "HSE06": -102.5, "methods_agree_on_the_sign": "yes"}, "the barrier on the lowest free path found, in meV per formula unit": {"r²SCAN+rVV10": -14.1, "r²SCAN": -14.3, "PBEsol": -10.7, "LDA": -10.4, "HSE06": -13.6, "methods_agree_on_the_sign": "yes"}, "the polarisation that reverses by the layered hexagonal structure, in μC/cm²": {"r²SCAN+rVV10": 7.9, "r²SCAN": 7.8, "PBEsol": 8.4, "LDA": 9.0, "methods_agree_on_the_sign": "yes"}}, "r²SCAN+rVV10_structure_at_the_top_by_the_layered_hexagonal_structure": {"cell_A": [[9.365, 0.0, 0.0], [0.0, 10.814, 0.0], [0.0, 0.0, 10.303]], "fractional_positions": {"Ga": "0.9887 0.9993 0.9912; 0.1635 0.2576 0.9873; 0.9862 0.1823 0.2232; 0.1648 0.4312 0.2151; 0.0155 0.9979 0.4484; 0.1781 0.2465 0.4491; 0.0094 0.1616 0.7161; 0.1861 0.4275 0.7195; 0.9928 0.5023 0.9645; 0.1729 0.7420 0.0080; 0.9753 0.6576 0.2230; 0.1743 0.9113 0.2017; 0.0095 0.5004 0.4736; 0.1856 0.7436 0.4329; 0.0208 0.6718 0.7171; 0.1793 0.9045 0.7381; 0.3455 0.9971 0.9718; 0.5123 0.2441 0.9990; 0.3329 0.1603 0.1983; 0.5029 0.4336 0.2182; 0.4777 0.2517 0.4462; 0.3368 0.1785 0.7449; 0.3455 0.5061 0.9604; 0.5106 0.7583 0.9591; 0.5038 0.8979 0.2288; 0.4825 0.7395 0.4832; 0.4909 0.9130 0.7088; 0.8254 0.2392 0.9446; 0.6698 0.1773 0.2476; 0.6505 0.0012 0.4692; 0.8352 0.2557 0.4913; 0.6469 0.1776 0.6925; 0.8283 0.4172 0.7149; 0.6676 0.4985 0.9579; 0.8290 0.7614 0.9539; 0.8205 0.9068 0.2465; 0.6482 0.4975 0.4844; 0.8335 0.7447 0.4858; 0.6579 0.6608 0.7158; 0.8330 0.9236 0.6921", "B": "0.3297 0.9925 0.4663; 0.4960 0.4275 0.7262; 0.3507 0.6581 0.2128; 0.3315 0.4984 0.4568; 0.3445 0.6629 0.7285; 0.6689 0.9994 0.9693; 0.8255 0.4277 0.2225; 0.6640 0.6542 0.2233", "N": "0.9956 0.9939 0.2238; 0.1704 0.2558 0.2271; 0.9975 0.1710 0.4416; 0.1946 0.4246 0.4590; 0.0109 0.9928 0.7153; 0.1682 0.2580 0.7088; 0.9961 0.1700 0.9975; 0.1682 0.4267 0.9768; 0.9689 0.4840 0.2238; 0.2055 0.7348 0.2222; 0.0024 0.6705 0.4317; 0.1956 0.9204 0.4613; 0.0081 0.5038 0.7141; 0.2049 0.7310 0.7178; 0.9906 0.6714 0.0083; 0.1611 0.9124 0.9782; 0.3457 0.9909 0.1784; 0.4953 0.2558 0.2249; 0.3315 0.1308 0.4671; 0.4678 0.4274 0.4374; 0.3374 0.0065 0.7595; 0.4901 0.2888 0.7192; 0.3333 0.1726 0.9759; 0.5076 0.4147 0.0053; 0.3324 0.5274 0.2035; 0.5076 0.7151 0.2265; 0.3301 0.6309 0.4723; 0.4645 0.9173 0.4670; 0.3621 0.5139 0.7438; 0.4740 0.7396 0.7151; 0.3439 0.6757 0.9687; 0.5353 0.9284 0.9701; 0.6594 0.0043 0.2622; 0.8195 0.2899 0.2205; 0.6574 0.1797 0.4733; 0.8313 0.4261 0.5096; 0.6559 0.0022 0.6762; 0.8331 0.2397 0.7152; 0.6655 0.1371 0.9669; 0.8317 0.4109 0.9277; 0.6892 0.5140 0.2267; 0.7889 0.7359 0.2227; 0.6605 0.6684 0.5124; 0.8368 0.9167 0.4689; 0.6354 0.4848 0.7144; 0.8435 0.7502 0.7169; 0.6704 0.6649 0.9273; 0.8066 0.9325 0.9694"}}, "run_times": ["one route's r²SCAN+rVV10 relaxations and elastic bands in our DFT code, with starts and steps from PET-MAD (96 atoms): 1,073 s on 4 vCPUs (AMD EPYC).", "a search for paths with PET-MAD, and its r²SCAN+rVV10 saddles in our DFT code, 2 runs (96 atoms): 2,493 to 5,659 s each on 16 vCPUs (AMD EPYC).", "r²SCAN+rVV10 single points in our DFT code, with a search for lower electronic states and Bader charges (96 atoms): 198 s on 16 vCPUs (AMD EPYC).", "the phases, bands and saddle relaxed again in r²SCAN, in our DFT code, with steps from PET-MAD (96 atoms): 654 s on 8 vCPUs (AMD EPYC).", "r²SCAN single points in our DFT code, with a search for lower electronic states (96 atoms): 57 s on 16 vCPUs (AMD EPYC).", "the phases, bands and saddle relaxed again in PBEsol, in our DFT code, with steps from PET-MAD (96 atoms): 370 s on 8 vCPUs (AMD EPYC).", "PBEsol single points in our DFT code, with a search for lower electronic states (96 atoms): 39 s on 16 vCPUs (AMD EPYC).", "the phases, bands and saddle relaxed again in LDA, in our DFT code, with steps from PET-MAD (96 atoms): 513 s on 8 vCPUs (AMD EPYC).", "LDA single points in our DFT code, with a search for lower electronic states (96 atoms): 36 s on 16 vCPUs (AMD EPYC).", "HSE06 single points in our DFT code, with a search for lower electronic states (96 atoms): 35 s on one H200.", "r²SCAN+rVV10 single points in our DFT code, with a search for lower electronic states and Berry phases (96 atoms): 127 s on 8 vCPUs (AMD EPYC).", "r²SCAN single points in our DFT code, with a search for lower electronic states and Berry phases (96 atoms): 88 s on 16 vCPUs (AMD EPYC).", "PBEsol single points in our DFT code, with a search for lower electronic states and Berry phases (96 atoms): 79 s on 16 vCPUs (AMD EPYC).", "LDA single points in our DFT code, with a search for lower electronic states and Berry phases (96 atoms): 60 s on 16 vCPUs (AMD EPYC)."]}